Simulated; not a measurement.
{"fragment": "Si3H8", "formula": "Si3H8", "covered_by": "Br*, 8 in the cell, or 6.4 a nm²", "face": "tetragonal WSi₂(112)", "about": "Part of a network of reactions for the thermal atomic layer deposition of WSi2 on itself. The slab was cut from the crystal at rev-vdW-DF2's lattice (a = 3.226, c = 7.858 Å), and is 8.4 Å thick, with its lowest 57% of atoms held and Si outermost. In rev-vdW-DF2 it had the lowest surface energy of 19 endings of 9 low-index faces that aren't polar, each in its smallest cell, at chemical potentials midway between those of the film's equilibria with its two neighbouring solids. In rev-vdW-DF2's tests of this slab with Cl, CO and an adatom, a finer k-mesh than the energies' moved an energy of adsorption by up to 0.005 eV (0.3%), a wider cell (where the site was the same) by 0.04 eV (2.4%), and more held layers by 0.09 eV (5.5%), where the percentages are of those energies' mean size. Its outer atoms shift off their symmetric places, in patterns that lie within 0.02 eV a cell of one another. The film is taken to be this form of the crystal, though it may grow in another, or be amorphous.", "method": "Plane-wave PAW DFT in our DFT code. rev-vdW-DF2 made the structures and vibrations, from starts that learned potentials proposed, and r²SCAN+rVV10, optB88-vdW and RPBE are single points on those structures. optB88-vdW is close kin to rev-vdW-DF2, so their agreement shows little. RPBE has no dispersion, so it binds large fragments too weakly, to the slab and to each other. A star marks what is adsorbed. Energies are electronic, with no zero-point energy unless they say so. PET-MAD ran with D3 dispersion. The slab is W24Si60, with its lowest 48 atoms held, in a cell of 1.24 nm² by 27.5 Å, with a dipole correction. Its k-mesh is 2×2 shifted for structures and 3×3 for energies, which are extrapolated from a Gaussian smearing of 0.2 eV. Each energy had a search for lower electronic states. rev-vdW-DF2's also tested for a magnet, and the other methods have spin only where it found one. In a bond or a structure the slab's atoms are marked (s) and the layer's (l), and z is from the slab's highest atom under the layer alone. Atoms count as bonded within 1.22 times the sum of their covalent radii plus 0.1 Å, and hollows of different stacking aren't told apart. Wavenumbers are with the slab held still, so by the reduced mass the stretch of a bond to one of its atoms is too low, by up to about half where that atom is much the lighter. The layer is held still too, so the stretch of a heavy atom's bond to one of its light atoms can be several times too low. The layer's copies are spectators, and whatever the equation names is added to them. Every structure has that same count, which stay whole on the slab but are arranged anew, and its energy is taken against the layer alone, as its own search arranged it, which needn't be the lowest way. What is added can squeeze the spectators into the rest of a small cell, which can cost more than on a wide face at this coverage. Only a metal atom that is added, bare or in a complex, may bond to spectators, and not if one of its ligands is their like. Any other bond to one counts as another species, and so as another step. Whether such a layer would form, or last at a process's temperature, isn't tested here.", "the_layer_alone_in_rev-vdW-DF2": {"copies_by_their_bonds": {"Br to 1 Si": 6, "Br to 1 Si and 1 W": 2}, "it_rebuilds_the_face": "It moves atoms of the slab by up to about 0.9 Å."}, "known_errors": ["Against 9 binding energies of H, O and small molecules on Ru, Rh and Ir, derived from measurements, the mean absolute error was 0.33 eV (29% of the mean size) in rev-vdW-DF2, 0.49 (43%) in r²SCAN+rVV10, 0.33 (29%) in optB88-vdW and 0.29 (25%) in RPBE. In rev-vdW-DF2, all of them were too strong. RPBE's error is mostly that of NH₃ and two alkanes, which it binds too weakly or not at all. In rev-vdW-DF2, 7 differences between them of over 0.2 eV (0.61 on average) were 25% off, and 100% had the right sign. So rev-vdW-DF2 missed our pass mark (0.2 eV and 25%, with differences under 50% off and 85% right in sign). Trends between faces are barely tested. No measured case had a halogen, a precursor or a large ligand, or was on Mo or a compound.", "That check is of clean faces. Among spectators only two values were checked, water's binding among O on Ru and CO's barrier to burning among O on Rh (with 0.44 of a layer, against the measured 0.5), and the mean absolute error was 0.18 eV (20% of the mean size) in rev-vdW-DF2, 0.33 (37%) in r²SCAN+rVV10, 0.18 (21%) in optB88-vdW and 0.27 (30%) in RPBE. These are too few for a pass.", "A lower arrangement may exist. A fragment that is no step's reactant has seldom had such a start.", "Of 161 random states and tops on covered faces, a search twice as long from another seed found one lower by over 0.1 eV for 29 (18%), by 1.12 eV at most, and only a higher one for 25. It found one for 1 of the 2 that had none.", "In 14 random cases with no spin in the narrower cells, VASP's r²SCAN+rVV10 gave the saddles' heights over their two ends within 0.008 eV of this program's on average (1.0% of their mean size), and 0.04 eV at worst."], "search": "The learned potential PET-MAD relaxed 112 starts, and then 64 changes to the lowest. The starts brought the free molecule down onto the layer or into a hole in it, or took its poses from the clean face, so a lower form may lie behind a barrier. Some were set aside, as one of the slab's atoms left its site (3 starts). Another learned potential relaxed the lowest again. DFT relaxed 5 of the proposed structures.", "reaction": "Si3H8(g) → Si3H8*", "its_energy_eV": {"covered": {"rev-vdW-DF2": -0.44, "r²SCAN+rVV10": -0.44, "optB88-vdW": -0.61, "RPBE": 0.32, "range": "0.93 eV, 206% of their mean size (0.17 eV without RPBE)", "signs": "differ, but only by RPBE's"}, "clean": {"rev-vdW-DF2": -0.54, "r²SCAN+rVV10": -0.52, "optB88-vdW": -0.64, "RPBE": 0.28}}, "rise_from_the_clean_face_eV": {"rev-vdW-DF2": 0.1, "r²SCAN+rVV10": 0.08, "optB88-vdW": 0.03, "RPBE": 0.04, "range": "0.07 eV, of values near zero (0.07 eV without RPBE)", "signs": "too near zero to tell"}, "in_rev-vdW-DF2": {"bonded": "it lies clear of the slab", "bonded_on_the_clean_face": "no bond to the slab", "bonds_to_the_slab_Å": "none, and the nearest contact is 3.75 Å", "own_bonds_Å": {"Si1–H2": 1.49, "Si1–H3": 1.5, "Si1–H4": 1.49, "Si1–Si5": 2.35, "Si5–H6": 1.5, "Si5–H7": 1.5, "Si5–Si8": 2.35, "Si8–H9": 1.5, "Si8–H10": 1.49, "Si8–H11": 1.49}, "bader_charge_e": -0.0, "bader_charges_e": {"Si1": 1.95, "Si5": 1.24, "Si8": 1.95}, "work_function_eV": {"the_layer_alone": 5.37, "with_it": 5.38}, "wavenumbers_cm-1": "28 33 49 55 72 81 108 118 174 312 366 416 428 446 542 572 680 684 838 857 894 904 911 915 918 2119 2128 2138 2142 2151 2152 2161 2166", "to_the_nearest_spectators_Å": ["H6–Br(l) 3.18", "Si5–Br(l) 3.84", "H10–Br(l) 3.89"], "structure_Å": "Si1 0.00 0.00 4.38; H2 0.06 0.20 2.90; H3 1.18 0.68 5.00; H4 -1.25 0.64 4.90; Si5 0.03 -2.29 4.91; H6 -0.89 -3.03 3.97; H7 -0.52 -2.48 6.29; Si8 2.18 -3.24 4.86; H9 2.11 -4.70 5.18; H10 2.84 -3.08 3.54; H11 3.02 -2.57 5.90; Br(l) -2.21 -3.44 1.10; Br(l) 1.02 -2.14 1.20; Br(l) 6.49 -2.99 2.18"}, "notes_on_the_results": {"doubts": ["Si3H8*, with the layer, moves an atom of the slab by about 0.97 Å, so it doesn't simply lie on the face as that was cut."]}, "run_times": ["a search for a fragment's layers with the learned potential PET-MAD (100 atoms): 1,198 s on 16 vCPUs (AMD EPYC).", "anneals by molecular dynamics, and relaxations with a learned potential, and not DFT (92 atoms): 98 s on one shared H100.", "relaxations with a learned potential, and not DFT, 2 runs (92 to 103 atoms): 2 s each on one shared H100.", "rev-vdW-DF2 relaxation of a slab in our DFT code, 10 runs (92 to 103 atoms): 66 to 150 s each on 16 vCPUs (AMD EPYC).", "rev-vdW-DF2 single point on a slab in our DFT code, with a search for lower electronic states, 4 runs (92 to 103 atoms): 29 to 348 s each on 16 vCPUs (AMD EPYC, Intel Xeon).", "a search for a fragment's poses with the learned potential PET-MAD (95 atoms): 637 s on 16 vCPUs (AMD EPYC).", "a search for a fragment's poses among spectators with the learned potential PET-MAD (103 atoms): 556 s on 16 vCPUs (AMD EPYC).", "r²SCAN+rVV10 single point on a slab in our DFT code, with a search for lower electronic states, 2 runs (92 to 103 atoms): 214 to 260 s each on 16 vCPUs (Intel Xeon).", "optB88-vdW single point on a slab in our DFT code, with a search for lower electronic states, 2 runs (92 to 103 atoms): 48 to 75 s each on 16 vCPUs (AMD EPYC, Intel Xeon).", "RPBE single point on a slab in our DFT code, with a search for lower electronic states, 2 runs (92 to 103 atoms): 48 s each on 16 vCPUs (Intel Xeon).", "rev-vdW-DF2 force constants of an adsorbate by finite differences in our DFT code, 2 runs (103 atoms): 379 to 415 s each on 16 vCPUs (AMD EPYC)."]}